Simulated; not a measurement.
{"formula": "CsRb2VCl6", "space_group": "P2_1/m", "property": "magnetic ordering temperature, exchange couplings and magnons", "method": {"name": "r²SCAN+U+rVV10 (U = 1 eV on V) fit to collinear orders' energies, with a classical Monte Carlo", "program": "The DFT code and UppASD 6.0.2", "known_error": "On oxides and fluorides with a U it was mostly too low, and came within a quarter of the measured ordering temperature for 7 of 9 in our first test but only 1 of 11 in a second, where it gave 0.1 to 2 times the measured one, and it was far too high for a ferromagnetic iodide."}, "notes": ["These values belong to the calculated collinear order, which may well not be the real one, and another order would have others.", "The couplings are from the energies of collinear orders, with the relaxed crystal held. 15 runs were made, in cells of up to 40 atoms. The k-meshes have 8 to 18 points.", "The model leaves out anisotropy, which can hold a collinear order against a small gain.", "The Curie–Weiss temperature is much rougher than an ordering temperature, and can have the wrong sign where couplings compete.", "A coupling's neighbours are the number of such pairs that an atom of its first site has, on average.", "With the same couplings, quantum spins S would have mean-field and Curie–Weiss temperatures (S + 1)/S times as large as these classical ones.", "With a U the couplings and magnons may still be too strong. Classical spins order too low, which can hide that in the temperature.", "The remaining notes are on the crystal's structure and ground state.", "In our tests on five chlorides and bromides, the gap in r²SCAN with a U was up to 1.5 eV too narrow.", "r²SCAN+U+rVV10 can choose the wrong magnetic order, or give one to a crystal that really has none.", "With a U, an order of the d orbitals can distort a crystal far more than it really does."], "caution": "Some of these results are doubtful; see the notes after them.", "structure": {"cell": {"a": 9.075, "b": 7.066, "c": 10.812, "beta": 90.61}, "sites": [["Cs", "2e", 0.1662, 0.25, 0.2473], ["Rb", "2e", 0.6606, 0.25, 0.0421], ["Rb", "2e", 0.6634, 0.25, 0.4608], ["V", "2e", 0.3238, 0.25, 0.7479], ["Cl", "2e", 0.3172, 0.25, 0.97], ["Cl", "2e", 0.3199, 0.25, 0.5265], ["Cl", "4f", 0.1435, 0.0058, 0.7476], ["Cl", "4f", 0.4818, 0.5171, 0.2499]], "relaxed_in": "r²SCAN+U+rVV10 (U = 1 eV on V)", "starting_structure": "a calculated one from the Alexandria database"}, "values": {"neel_temperature_K": null, "mean_field_temperature_K": null, "curie_weiss_temperature_K": -0.97, "model_keeps_the_order": false, "magnon_bandwidth_meV": null, "mean_spins_with_what_they_induce_μB": {"V": 2.0}, "chief_couplings": [{"pair": "V–V", "distance_Å": 7.07, "neighbours": 2, "spins": "parallel", "J_meV": -0.05}, {"pair": "V–V", "distance_Å": 7.2, "neighbours": 2, "spins": "opposed", "J_meV": -0.09}, {"pair": "V–V", "distance_Å": 7.21, "neighbours": 2, "spins": "opposed", "J_meV": 0.01}]}, "ground_state": {"method": "r²SCAN+U+rVV10", "program": "dft", "energy_above_hull_meV_per_atom": 58, "magnetic_order": "antiferromagnetic", "kind_of_order_is_decided_in_this_method": false}, "notes_on_the_results": {"notes": ["They are fitted to E = −Σ J e·e over pairs of unit vectors, so a positive J favours parallel spins. There are 6 couplings, out to 9.1 Å, which take in those of longer bonds. Of the couplings, 3 are too small to tell from none, and taken as none. The fit misses the energies by 0.01 meV per spin, where those energies span 0.21 meV per spin.", "All of one atom's couplings add up to: V +0.07 meV. In such a sum each counts as positive where it favours this order. In the model, parallel spins lie 0.16 meV per spin above this order, with the structure held.", "Cooled in UppASD, the model ends in a spiral or canted state, 0.04 meV per spin below this order. That gain is 55.4% of the cooled state's energy. In that state the V–V pairs at 7.07 Å that are parallel in this order have a mean cosine of −0.38, and the V–V pairs at 7.20 Å that are opposed in this order have a mean cosine of −0.56.", "In a classical Monte Carlo (UppASD) the cooled state orders at 0.12 K, against 0.57 K in mean field. Since that state isn't the collinear order that was calculated, neither of its temperatures is given as a value. In one direction its order has next to no stiffness, since its layers or chains are hardly coupled or since couplings cancel, and a lone layer or chain of such spins never quite orders. So the Monte Carlo's figure is only an estimate: the temperature at which the order spreads across the finite sample that was simulated, or across one of its layers. Whether and where the real crystal orders would depend on its anisotropy and on quantum fluctuations, which are left out.", "The remaining notes are on the crystal's structure and ground state.", "The crystal's relaxation began in space group Pmmn with 20 atoms in the primitive cell, and didn't keep that symmetry.", "The magnetic order is undecided, since the lowest states are too close to rank with confidence. The spins lie 7.1 Å or more apart and hardly couple, so they would be paramagnetic at all but the lowest temperatures."]}, "run_times": {"this_property": ["r²SCAN+U+rVV10 single point, 15 runs (spin-polarised): from 10 s to 53 s (both of those: 40 atoms, 8 k-points) on 16 vCPUs, summing to 6.9 min.", "UppASD, classical Heisenberg Monte Carlo temperature scan with the model's ground state (2 spins and 6 couplings per cell, supercells of some thousands of spins): 20 s on 16 vCPUs (Intel Xeon).", "Together these used 1.9 vCPU-hours."]}}